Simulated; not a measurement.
{"formula": "Nb2AuC", "space_group": "R-3m", "property": "relaxed structure and formation energy", "method": {"name": "r²SCAN", "program": "dft", "known_error": "On alloys and other crystals with few anions or none in our tests, it missed measured formation enthalpies by 0.05 eV per atom and volumes by 1.5% on average. Its competing phases and elements may have used one too. Put on one zero, their energies agreed within 0.13 meV per atom in nine of ten, but about one magnetic run in fifty ended in another state."}, "notes": ["A learned potential took the relaxation's first steps, and DFT finished it. No distortion of lower symmetry was looked for, except any that an order of spins or orbitals brings, so the crystal may be unstable against one.", "The values with spin–orbit coupling rest on a further run, with no atom moved. All the others leave it out.", "The hull is built from a list of measured and predicted phases of these elements, in the same method. Most of those were relaxed by a learned potential and then loosely by DFT, which in a few left the potential's cell as it was.", "In our tests the cohesive energies of 22 transition metals missed by 0.4 eV per atom on average, and a compound carries its elements' errors in proportion.", "The states at the Fermi level are averaged over about 0.1 eV.", "The formation energy is relative to bcc Nb, fcc Au and graphite."], "values": {"formation_energy_eV_per_atom": -0.472, "energy_above_hull_meV_per_atom": 0, "cohesive_energy_eV_per_atom": 6.45, "band_gap_eV": 0.0, "states_at_fermi_level_per_eV_per_atom": 0.51, "unenhanced_sommerfeld_coefficient_mJ_per_K2_per_mol_of_atoms": 1.2, "density_g_per_cm3": 10.9, "volume_Å3_per_atom": 15.03, "magnetic_order": "none", "formation_energy_with_spin_orbit_eV_per_atom": -0.481, "band_gap_with_spin_orbit_eV": 0.0, "states_at_fermi_level_with_spin_orbit_per_eV_per_atom": 0.53, "dimensions_of_bonding": 3, "is_polar": false, "nearest_neighbours_Å": {"Nb–C": 2.18, "Nb–Au": 2.93}, "neighbours": {"Nb": "3 C at 2.18 Å, 3 Au at 2.93 Å and 9 Nb (3 at 2.99 and 6 at 3.17 Å)", "Au": "6 Nb at 2.93 Å and 6 Au at 3.17 Å [cuboctahedron]", "C": "6 Nb at 2.18 Å [CNb₆ octahedron, angles 87 to 93°]"}, "lowest_mixture_of_other_formulas": [{"formula": "NbAu2", "space_group": "P6/mmm", "share_of_atoms": 0.375, "formation_energy_eV_per_atom": -0.168, "structure_is_from": "the Materials Project"}, {"formula": "Nb6C5", "space_group": "C2/m", "share_of_atoms": 0.344, "formation_energy_eV_per_atom": -0.699, "structure_is_from": "the Materials Project"}, {"formula": "Nb2C", "space_group": "Pnma", "share_of_atoms": 0.281, "formation_energy_eV_per_atom": -0.591, "structure_is_from": "the Materials Project"}], "energy_above_that_mixture_meV_per_atom": -2}, "structure": {"cell": {"a": 3.165, "c": 20.787}, "sites": [["Nb", "6c", 0, 0, 0.2234], ["Au", "3a", 0, 0, 0], ["C", "3b", 0, 0, 0.5]], "relaxed_in": "r²SCAN", "before_relaxation": {"source": "a calculated one from the Open Quantum Materials Database", "space_group": "R-3m", "cell": {"a": 3.18, "c": 20.986}, "sites": [["Nb", "6c", 0, 0, 0.2232], ["Au", "3a", 0, 0, 0], ["C", "3b", 0, 0, 0.5]]}}, "notes_on_the_results": {"notes": ["Through its 3 C, Nb shares edges with 3 Nb, and corners with 9 Nb (Nb–C–Nb 93 to 180°). That count leaves out Au.", "Another structure of this formula, one from our own calculations in space group P6_3/mmc, is level with the crystal, and has nearly the same volume.", "No lower state came from starting with parallel spins."]}, "run_times": {"relaxation_and_ground_state": ["The learned potential PET-MAD, first guess at the structure, which DFT may not use (4 atoms): 9 s on 4 vCPUs (Intel Xeon).", "r²SCAN single point, 4 runs (4 atoms): from 6 s (200 k-points, spin-polarised) to 8 s (578 k-points, spin-polarised, light settings) on 4 vCPUs (AMD EPYC), summing to 26 s.", "r²SCAN relaxation (4 atoms, 722 k-points, 6 steps): 12 s on 4 vCPUs (AMD EPYC).", "r²SCAN relaxation (4 atoms, 4,624 k-points, 5 steps): 13 s on 16 vCPUs (AMD EPYC).", "r²SCAN single point with band energies (4 atoms, 800 k-points, bands at 391 k-points): 12 s on 4 vCPUs (AMD EPYC).", "r²SCAN single point with density of states (4 atoms, 2,700 k-points): 13 s on 4 vCPUs (AMD EPYC).", "r²SCAN+SOC single point with density of states (4 atoms, 2,700 k-points): 17 s on 16 vCPUs (Intel Xeon).", "Together these used 13 vCPU-minutes."]}}